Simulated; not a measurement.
{"formula": "Ca5Ga2Sb6", "space_group": "Pbam", "property": "point defect", "of": {"defect": "interstitial H"}, "method": {"name": "r²SCAN+rVV10 supercell at one k-point, searched from several starting structures in PBEsol, corrected for its size, and set against HSE06's band edges", "program": "VASP 6.6.1, with our DFT code for the band edges and the permittivity, and pydefect 0.10.1 for the correction", "known_error": "Hydrogen's levels were 0.07 eV from measured ones on average in eight semiconductors; formation energies were 0.5 eV off for Schottky and Frenkel pairs, nearly all in halides, and a like calculation of neutral oxygen vacancies was 0.8 eV off."}, "notes": ["Charges from +1 to −1 were calculated, in a supercell of 78 atoms whose images lie 12.1 Å apart. There, at one mean-value k-point, away from Γ, VASP relaxed twelve defect structures with PBEsol, and then, with r²SCAN+rVV10, the best at each charge that the defect held. A relaxation stops, often at its first step in the second functional, once it is predicted to gain under 4 meV more in the first or 8 meV in the second, and that gain is counted. One that runs out of steps may have up to 50 meV left. The size correction (after Kumagai and Oba) uses a static permittivity of 17 to 21 by axis, from our DFT code's perturbation theory with r²SCAN. That functional gives this crystal a direct gap of only 0.14 eV, so the permittivity is a rough one, from a coarse k-mesh that avoids the points of high symmetry.", "H₂ is taken as no richer than at 1000 K and 1 bar, and all else is at 0 K.", "Only its likeliest places were calculated, so a lower one may have been missed. Only the nearest neighbours are listed, so longer bonds may be left out.", "The remaining notes are on the crystal's structure and ground state.", "The ground state's band edges weren't searched for again with spin–orbit coupling, so its gap with that may be too wide. The ground state's two gaps alone don't show whether spin–orbit coupling has inverted the bands."], "caution": "The crystal's structure or ground state is in some doubt; see the notes after the results.", "structure": {"cell": {"a": 12.056, "b": 13.959, "c": 4.439}, "sites": [["Ca", "2a", 0, 0, 0], ["Ca", "4g", 0.0914, 0.2475, 0], ["Ca", "4g", 0.1726, 0.516, 0], ["Ga", "4h", 0.1704, 0.7113, 0.5], ["Sb", "4g", 0.1624, 0.8219, 0], ["Sb", "4h", 0.0242, 0.4002, 0.5], ["Sb", "4h", 0.1553, 0.0922, 0.5]], "relaxed_in": "r²SCAN+rVV10", "starting_structure": "a calculated one from the Materials Project"}, "values": {"host_band_gap_eV": 0.37, "stable_charges": [0, -1], "transition_levels": [{"charges": "0/-1", "above_valence_band_eV": 0.02, "below_conduction_band_eV": 0.35, "kind": "shallow acceptor"}], "formation_energy_with_fermi_level_at_valence_band_top_eV": {"+1": 1.51, "0": 1.42, "-1": 1.44}, "formation_energy_with_fermi_level_in_mid_gap_eV": 1.25, "growth_for_these_energies": {"favours_the_defect": "most", "chemical_potentials_from_elements_at_0_K_eV": {"H": -0.71}, "in_equilibrium_with": ["H₂ gas at 1000 K and 1 bar"]}}, "ground_state": {"method": "r²SCAN+rVV10", "program": "our DFT code", "energy_above_hull_meV_per_atom": 0, "magnetic_order": "none"}, "notes_on_the_results": {"notes": ["Aligned by the mean electrostatic potential, HSE06's valence-band top lies 0.13 eV below r²SCAN+rVV10's, and its conduction-band bottom 0.14 eV above r²SCAN+rVV10's, whose gap is 0.09 eV with the supercell's settings. These values leave out spin–orbit coupling, which narrows the ground state's gap by 0.04 eV. Unless it is said below, a deep level stays put while those edges move, so its depth changes by that edge's shift.", "The level (0/−1) is shallow: no deeper state of its hole was found by a search that began in PBEsol, and a hydrogen-like model with a calculated band mass of 0.39 free-electron masses binds it by roughly 0.016 eV. No positive state was found to be stable in the gap (though the crossing (+1/−1) lies only 0.04 eV inside the valence band).", "At a charge of −1, it has 1 Sb at 1.86 Å and 2 Ca at 2.22 Å.", "At a charge of +1 it or the atoms near it can rearrange, but the best such structure that was found misses being stable by 0.09 eV where it comes nearest: it has 1 Sb at 1.78 Å.", "The remaining notes are on the crystal's structure and ground state.", "In r²SCAN+rVV10, a gap as narrow as this crystal's is often half the real one, or less."]}, "run_times": {"this_property": ["Our DFT code, r²SCAN single point (26 atoms, 12 k-points): 32 s on 4 vCPUs (AMD EPYC).", "Our DFT code, r²SCAN single point (26 atoms, 81 k-points): 24 s on 16 vCPUs (AMD EPYC).", "Our DFT code, r²SCAN single point with band energies, 4 runs (26 atoms, 40 k-points): from 21 s (bands at 7 k-points) to 43 s (bands at 71 k-points) on 16 vCPUs (AMD EPYC), summing to 1.8 min.", "Our DFT code, HSE06 single point with band energies, 3 runs (26 atoms, 12 k-points): from 6.2 min (bands at 3 k-points) to 8.9 min (bands at 6 k-points) on 32 vCPUs (AMD EPYC), summing to 22 min.", "Our DFT code, r²SCAN single point with band energies (26 atoms, 32 k-points, bands at 4 k-points): 18 s on 16 vCPUs (AMD EPYC).", "Our DFT code, r²SCAN DFPT permittivity and Born charges with their ground state (26 atoms, 12 k-points): 11 min on 16 vCPUs (AMD EPYC).", "Our DFT code, r²SCAN DFPT Γ-point phonons with their ground state (26 atoms, 12 k-points): 43 min on 16 vCPUs (AMD EPYC).", "pydefect, finite-size charge corrections, 12 runs: 2 to 3 s each on 4 vCPUs (AMD EPYC), summing to 25 s.", "Its runs, timed or not, include those on the perfect crystal, and any on an element, but not those behind its hull of competing phases."]}}